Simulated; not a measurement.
{"formula": "NiF2", "space_group": "P4_2/mnm", "property": "the elastic constants, and the bulk, shear and Young's moduli, in a hybrid", "method": {"name": "small strains in a hybrid, starting from the crystal as relaxed in HSEsol", "program": "dft", "run_in": "HSEsol", "as_run": ["The DFT code strained the relaxed crystal in HSEsol. Its stresses aren't corrected for its coarse k-mesh, since r²SCAN may not hold this insulator's state."], "in_general": "The crystal is strained slightly along each independent direction, in the hybrid that relaxed it and its own magnetic order. Each cell's atoms are relaxed on a coarse k-mesh, and r²SCAN's change of stress on a fine one corrects for that, except in a magnetic or correlated insulator, or where a strain nearly closes r²SCAN's gap. The moduli are Hill's means at 0 K. The DFT code relaxes the crystal and each strained cell's atoms, and gives the stresses. Our own scripts combine them and fit the constants."}, "caution": "Some of these results are doubtful; see the notes after them.", "values": {"bulk_modulus_in_GPa": 131, "shear_modulus_in_GPa": 48, "Young's_modulus_in_GPa": 128}, "structure": {"cell": {"a": 4.615, "c": 3.043}, "sites": [["Ni", "2a", 0, 0, 0], ["F", "4f", 0.3034, 0.3034, 0]], "relaxed_in": "HSEsol", "starting_structure": "a measured one from the Crystallography Open Database"}, "notes_on_the_results": {"notes": ["The DFT code strained the relaxed crystal in HSEsol. Its stresses aren't corrected for its coarse k-mesh, since r²SCAN may not hold this insulator's state.", "Elastic constants in GPa (atoms relaxed under strains of about 1%, x along a and y in the plane of a and b): C₁₁ = 157, C₁₂ = 120, C₁₃ = 101, C₃₃ = 236, C₄₄ = 47.3, C₆₆ = 108.", "A polycrystal, by Hill's mean: bulk modulus 131 GPa, shear modulus 48.0 GPa, Young's modulus 128 GPa, Poisson's ratio 0.34. The crystal is so anisotropic that the mean is only a rough guide, since Reuss's and Voigt's bounds put the shear modulus between 40.2 and 55.7 GPa."]}, "run_times": {"this_calculation": ["HSEsol relaxation in a fixed cell for the elastic constants, 5 runs (6 atoms, 54 k-points, spin-polarised): from 17 s (1 step) to 1.7 min (6 steps) on 16 vCPUs, summing to 5.4 min."]}}